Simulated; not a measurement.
{"formula": "Cd3Se2S", "space_group": "Cc", "property": "point defect", "of": {"defect": "S on Cd's site", "site": ["Cd", "4a", 0.0154, 0.4163, 0.0131]}, "method": {"name": "HSE06 supercell at one k-point, with the atoms held where r²SCAN+rVV10 left them after a search in PBEsol, and corrected for its size", "program": "VASP 6.6.1, with our DFT code for the band gap and the permittivities, and pydefect 0.10.1 for the correction", "known_error": "This sort of defect wasn't checked systematically, but donors' levels deeper than 0.1 eV were 0.3 eV from measured ones on average, and anion vacancies' 0.5 eV."}, "notes": ["The remaining notes are on the crystal's structure and ground state.", "The gap in r²SCAN+rVV10 is typically 20 to 30% too narrow, by our tests."], "caution": "Some of these results are doubtful; see the notes after them.", "values": {"host_band_gap_eV": 1.69, "stable_charges": [2, 1, 0, -1, -2], "transition_levels": [{"charges": "+2/+1", "above_valence_band_eV": 0.2, "below_conduction_band_eV": 1.49}, {"charges": "+1/0", "above_valence_band_eV": 0.37, "below_conduction_band_eV": 1.32}, {"charges": "0/-1", "above_valence_band_eV": 1.44, "below_conduction_band_eV": 0.25}, {"charges": "-1/-2", "above_valence_band_eV": 1.65, "below_conduction_band_eV": 0.04}]}, "structure": {"cell": {"a": 7.366, "b": 12.766, "c": 7.362, "beta": 109.42}, "sites": [["Cd", "4a", 0, 0.0779, 0], ["Cd", "4a", 0.0025, 0.2439, 0.5121], ["Cd", "4a", 0.0154, 0.4163, 0.0131], ["Se", "4a", 0.3802, 0.084, 0.1332], ["Se", "4a", 0.3814, 0.2524, 0.6327], ["S", "4a", 0.3809, 0.4185, 0.1338]], "relaxed_in": "r²SCAN+rVV10", "starting_structure": "a calculated one from the Alexandria database"}, "ground_state": {"method": "r²SCAN+rVV10", "program": "our DFT code", "energy_above_hull_meV_per_atom": 3, "magnetic_order": "none"}, "notes_on_the_results": {"notes": ["Charges from +4 to −2 were calculated, in a supercell of 48 atoms whose images lie 11.2 Å apart. There, at one mean-value k-point, away from Γ, VASP relaxed 24 defect structures with PBEsol, and then, with r²SCAN+rVV10, the best at each charge that the defect held. A relaxation stops, often at its first step in the second functional, once it is predicted to gain under 4 meV more in the first or 8 meV in the second, and that gain is counted. One that runs out of steps may have up to 50 meV left. The size correction (after Kumagai and Oba) uses a static permittivity of 9.6. Of three sites it is on the one that is lowest at a charge of +4, by 0.05 and 0.09 eV in PBEsol. Its other charges were started only there, and on another site its levels may differ.", "VASP then ran HSE06 on five of the defect's structures and on the perfect cell, with the atoms held. Those are the states that were stable in r²SCAN or might become so, and the hybrid hasn't tested any other charge. The valence-band top is the perfect cell's highest level, moved by r²SCAN's step from its k-point to the true top, and the gap of 1.7 eV is HSE06's by our DFT code.", "As the Fermi level rises through the gap, the defect's charge goes from +2 to +1, then 0, then −1, then −2. (+2/+1) lies 0.20 eV above the valence-band top and 1.49 eV below the conduction-band bottom. (+1/0) lies 0.37 eV above the valence-band top and 1.32 eV below the conduction-band bottom. (0/−1) lies 1.44 eV above the valence-band top and 0.25 eV below the conduction-band bottom. (−1/−2) lies 1.65 eV above the valence-band top and 0.04 eV below the conduction-band bottom.", "Counting from the valence-band top, the study from r²SCAN+rVV10's energies, in the same gap, has (+2/+1) at 0.08 eV; (+1/0) at 0.41 eV; (0/−1) at 1.30 eV; (−1/−2) at 1.61 eV.", "At a charge of +2, it has 3 Se at 2.32 to 2.43 Å and 1 S at 2.77 Å, where Cd had 1 S at 2.54 Å and 3 Se at 2.64 Å. At a charge of +1, with one unpaired electron and 77% of the atoms' spin on one Se and one S, it has 1 S at 2.36 Å and 2 Se at 2.43 to 2.49 Å, where Cd had 1 S at 2.54 Å and 3 Se at 2.64 Å (of which 1 Se is now 3.06 Å away), and lies 0.5 Å off the site. At a charge of 0, it has 1 S at 2.35 Å and 2 Se at 2.45 to 2.50 Å, where Cd had 1 S at 2.54 Å and 3 Se at 2.64 Å (of which 1 Se is now 3.34 Å away), and lies 0.9 Å off the site. At a charge of −1, with one unpaired electron and 55% of the atoms' spin on one S, it has 1 S at 2.11 Å, where Cd had 1 S at 2.54 Å and 3 Se at 2.64 Å (of which 3 Se are now 2.95 to 3.54 Å away), and lies 1.4 Å off the site, and one S atom has moved 0.8 Å away from the defect's site. At a charge of −2, it has 1 S at 2.11 Å and 1 Cd at 2.50 Å, where Cd had 1 S at 2.54 Å and 3 Se at 2.64 Å (of which 3 Se are now 3.13 to 3.71 Å away), and lies 1.8 Å off the site, and one S atom has moved 1.1 Å away from the defect's site.", "That near the valence-band top, and at so high a charge, (+2/+1) may not lie in the gap at all, given the error of the correction for the cell's size. That near the conduction-band bottom, and at so high a charge, (−1/−2) may not lie in the gap at all, given the error of the correction for the cell's size.", "Places off the site weren't searched at a charge of +4, and so small an ion may lie lower at one. Only the nearest neighbours are listed, so longer bonds may be left out.", "The charges +1 and −1 are stable by 0.10 eV at most, which is within this method's error, so they may not all be stable."]}, "run_times": {"this_property": ["Our DFT code, r²SCAN single point, 2 runs (12 atoms): 14 s (3×3×3 k-mesh) and 37 s (5×5×5 k-mesh) on 4 vCPUs (AMD EPYC).", "Our DFT code, r²SCAN single point with band energies (12 atoms, 3×3×3 k-mesh, bands at 78 k-points): 16 s on 16 vCPUs (AMD EPYC).", "Our DFT code, r²SCAN single point with band energies, 2 runs (12 atoms): 17 s (4×4×4 k-mesh, bands at 4 k-points) and 18 s (3×3×3 k-mesh, bands at 11 k-points) on 4 vCPUs (AMD EPYC).", "Our DFT code, HSE06 single point with band energies (12 atoms, 60 k-points, bands at 1 k-point): 3.4 min on 16 vCPUs (AMD EPYC).", "Our DFT code, r²SCAN DFPT Γ-point phonons, permittivity and Born charges with their ground state (12 atoms, 80 k-points, 6×6×6 k-mesh for the density and further k-points of its own for the field's response): 5.8 min on 16 vCPUs (AMD EPYC).", "pydefect, finite-size charge corrections, 27 runs: 2 to 3 s each on 4 vCPUs, summing to 67 s.", "Its runs, timed or not, include those on the perfect crystal, and the semilocal search for the defect's structures."]}}